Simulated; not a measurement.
{"formula": "LaAl4Am3O12", "space_group": "C2", "property": "effective masses", "method": {"name": "r²SCAN without spin–orbit coupling or phonons, as the bare bands' conductivity masses, averaged over each edge's carriers at 300 K", "program": "The DFT code and BoltzTraP2 26.3.1", "known_error": "Our tests don't cover masses that fail their checks, or that are from a gap under 0.1 eV."}, "notes": ["Carrier masses, by BoltzTraP2 on the DFT code's bands in r²SCAN without spin–orbit coupling, whose gap is 0.09 eV. They are averaged over the carriers in all of a band edge's valleys at 300 K, with one relaxation time. The figures in these notes are only a guide, and aren't given as values.", "The calculated cell is nearly 2 copies of a smaller one. That folds the bands, so the next band can be the same one, brought from another wavevector.", "In reality an actinide's 5f bands are much changed by spin–orbit coupling and by correlation, which are left out, so the figures for any edge that is made of them are only a rough guide.", "The remaining notes are on the crystal's structure and ground state.", "Nearly all the compounds of Am from which the hull is built are copies of like elements' compounds, so a missing competing phase is likelier than usual.", "A partly filled 5f shell has several states in r²SCAN, and a calculation can end in one that is up to 0.1 eV per atom above the lowest, with another gap and another ranking of the magnetic orders. An order of the 5f electrons can distort a crystal far more here than it really does: in our tests it strained a cubic one by 3.5%. In our tests against measurement, r²SCAN bound trivalent americium too weakly, by about 0.8 eV for each Am atom, and tetravalent by 0.4. So it can make americium divalent where it really isn't.", "The ground state's moments on americium are the spins alone, without the orbital moments that spin–orbit coupling brings. In trivalent americium, the usual kind, the orbital moment cancels the spin, so americium may really have no moment.", "r²SCAN puts the filled 5f levels of americium too high and the empty ones too low, so the real gap may be much wider than r²SCAN's, as it was by 1.5 to 2 eV in our tests of three dioxides.", "r²SCAN can choose the wrong magnetic order, or give one to a crystal that really has none."], "caution": "Some of these results are doubtful; see the notes after them.", "values": {"electron_mass_mₑ": null, "hole_mass_mₑ": null}, "structure": {"cell": {"a": 9.163, "b": 5.372, "c": 9.154, "beta": 108.86}, "sites": [["La", "2a", 0, 0, 0], ["Al", "4c", 0.1243, 0.9987, 0.3757], ["Al", "4c", 0.1259, 0.4991, 0.8744], ["Am", "2b", 0, 0.5013, 0.5], ["Am", "4c", 0.2498, 0.4947, 0.2518], ["O", "2a", 0, 0.5486, 0], ["O", "2b", 0, 0.0565, 0.5], ["O", "4c", 0.0146, 0.2536, 0.2395], ["O", "4c", 0.0173, 0.7497, 0.7337], ["O", "4c", 0.2331, 0.7459, 0.5143], ["O", "4c", 0.2382, 0.2538, 0.016], ["O", "4c", 0.2475, 0.9414, 0.2495]], "relaxed_in": "r²SCAN", "starting_structure": "a guess, made by putting other elements into another crystal's structure, with its cell estimated from like compounds, by learned potentials and a fit to DFT's volumes"}, "ground_state": {"method": "r²SCAN", "program": "dft", "energy_above_hull_meV_per_atom": 15, "magnetic_order": "ferrimagnetic", "kind_of_order_is_decided_in_this_method": false}, "notes_on_the_results": {"notes": ["Electrons: 2.01 mₑ along [10−1], 5.23 along b and 5.42 along [101], with a harmonic mean of 3.43. Their density-of-states mass, that of one band with both spins which would hold as many carriers as all their valleys do, is 2.42 mₑ. At the edge's own wavevector, the next band of its spin lies 0.41 eV higher. Among the states within 0.1 eV of the edge, that vertical distance falls to about 0.12 eV. The other spin's edge lies about 0.27 eV higher.", "Holes: 1.44 mₑ along b, 3.83 at 18° from a and 7.44 at 18° from the normal to the ab plane, with a harmonic mean of 2.75. Their density-of-states mass, that of one band with both spins which would hold as many carriers as all their valleys do, is 3.08 mₑ. At the edge's own wavevector, the next band of its spin lies 0.15 eV lower. Among the states within 0.1 eV of the edge, that vertical distance falls to zero. The other spin's edge lies about 0.02 eV lower.", "With a gap under 0.1 eV the masses are unsure, since a slight error in the levels could close it, or change a light mass greatly.", "The remaining notes are on the crystal's structure and ground state.", "The crystal's relaxation began in space group R32 with 20 atoms in the primitive cell, and didn't keep that symmetry.", "The magnetic order is undecided, since the lowest states are too close to rank with confidence."]}, "run_times": {"this_property": ["r²SCAN single point with band energies, 6 runs (20 atoms, 196 k-points, spin-polarised): from 88 s (bands at 1 k-point) to 4.0 min (bands at 286 k-points) on 16 vCPUs (Intel Xeon), summing to 18 min.", "BoltzTraP2, band interpolation and Boltzmann transport (20 atoms, 9 bands, 584 irreducible k-points): 8 s on 4 vCPUs (AMD EPYC).", "Together these used 4.7 vCPU-hours."]}}